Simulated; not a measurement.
{"title": "First ligand exchange, on β-Si₃N₄(0001) with 6.0 NH₂ and 6.0 NH per nm²: SiH(NMe₂)₃ binds at N–H and loses H as H₂", "sort": "first ligand exchange", "process": "Steps of this sort occur in a precursor's half-cycle of atomic layer deposition. These molecules and this surface are one of many combinations that were calculated for comparison, and need not be a working process.", "equation": "N–H* + SiH(NMe₂)₃ → N–Si(NMe₂)₃* + H₂", "notation": "A star marks what is bound to the surface. NMe₂ is dimethylamido.", "surface": "β-Si₃N₄(0001) with 6.0 NH₂ and 6.0 NH per nm²", "molecules": ["SiH(NMe₂)₃, tris(dimethylamino)silane (3DMAS)", "H₂, hydrogen"], "series": [{"series": "on several surfaces: SiH(NMe₂)₃ binds at X–H and loses H as H₂", "what_changes": "the surface", "here": "β-Si₃N₄(0001) with 6.0 NH₂ and 6.0 NH per nm²"}, {"series": "on β-Si₃N₄(0001) with 6.0 NH₂ and 6.0 NH per nm²: a precursor of Si binds at N–H and loses H as H₂", "what_changes": "the rest of the precursor", "here": "SiH(NMe₂)₃"}, {"series": "on β-Si₃N₄(0001) with 6.0 NH₂ and 6.0 NH per nm²: SiH(NMe₂)₃ binds at N–H and loses L as HL", "what_changes": "which ligand L reacts", "here": "H"}], "method": {"slab": "The slab was cut from the bulk crystal, with five atomic planes. Its lowest layers are held at the bulk's places, and their cut bonds are capped with H. Its top was annealed with the learned potential PET-MAD-S 1.6, and r²SCAN+rVV10 then chose among several forms. The cell has r²SCAN+rVV10's own lattice constants. The crystal's own narrow channels run straight through the slab, to its held back. For this record DFT relaxed all but the 60 held atoms of the slab's 159 (Si₄₅N₆₉H₄₅), in a periodic cell of 13.16 by 13.16 Å at 120° (1.50 nm²) that is 27.5 Å high.", "dft": "Plane-wave PAW DFT in our DFT code, with a cutoff of 510 eV (around which the plane waves fade out), the Γ point alone, Gaussian smearing of 0.01 eV and a dipole correction. Each gas is one molecule in a box, at the same cutoff. Structures were converged on r²SCAN+rVV10's own forces, to 0.03 eV/Å unless a doubt says otherwise, by our optimiser, in which a learned potential only chooses the next point. Each energy is then a single point with a search for lower electronic states, magnetic ones included. The values in HSE06-D3(BJ), rev-vdW-DF2, RPBE and ωB97M-V are such single points on r²SCAN+rVV10's structures, and not those methods' own minima or saddles. RPBE has no dispersion term, so can put a state that dispersion binds, as it does a large adsorbed molecule, far too high.", "search": "Paths were searched with the potential PET-MAD (PET-MAD-S 1.6, learned from r²SCAN without spin), with D3(BJ) added. From 4 choices of reacting atoms it relaxed 222 poses with the bonds half made, tried to climb from 32 of them to saddles, and drove the bonds from 20 other starts, and found 35 paths, repeats included. The choices were of these sorts: at an NH₂ bonded to one Si, with that group's own hydrogen; at an NH bonded to two Si, with that group's own hydrogen; at an NH₂ bonded to one Si, whose proton is passed on by an NH bonded to two Si; at an NH bonded to two Si, whose proton is passed on by an NH₂ bonded to one Si. A second learned potential made 189 further searches for saddles and relaxed 200 poses of the adsorbed gas. The path that is given began as the second potential's proposal. 10 of the lowest paths were then tried in DFT. The record gives one that runs downhill from the gas if there is one, and otherwise the lowest, preferring those without side reactions. Each saddle has a negative curvature in DFT, and was followed down on both sides. A lower path, or another reaction altogether, may exist. Any barrier between the gas and the path's start wasn't searched for in DFT.", "clusters": "A value “on a cluster” is the slab's in ωB97M-V, plus the named method's less ωB97M-V's on C6H24N4Si2, which is cut from each structure around the reacting atoms, with H on its 3 cut bonds. A gas is its own cluster. Those runs are our DFT code's, all-electron and scalar-relativistic, with the functionals in x2c-TZVPPall with added diffuse functions, and with no counterpoise correction. CCSD(T) is on restricted Hartree–Fock orbitals, with a frozen core and frozen natural orbitals, in x2c-TZVPPall, and MP2 adds the step to x2c-QZVPPall with diffuse functions, without extrapolating. Whatever the cluster leaves out, such as most of a molecule's binding by dispersion, stays the hybrid's. As a test of the cut, the change from r²SCAN+rVV10 to ωB97M-V in the barrier differs by 0.01 eV between cluster and slab, or 0% of that value.", "zero_point_terms": "They are harmonic, from the vibrations of 9 atoms at and around the reacting bonds, with all the others held. Each is for r²SCAN+rVV10's own states, and needn't suit a method whose value is between others. None is given for a value whose free molecule isn't wholly among those atoms.", "warnings": "The optimiser's points go through the program's interface for dynamics, which can warn of a trajectory's energy whenever the search jumps to an unrelated structure. A real change of electronic state at a given structure shows against its single point, and is then listed as a doubt."}, "known_errors": ["This sort of step missed our check against measurements. Against 4 measured apparent activation energies, of silanes with silica's OH and of water with Al–CH₃, with zero-point terms added, r²SCAN+rVV10 was off by 0.27 eV on average (31% of their mean size), and too low in 2. On the same structures the error was 0.26 eV (30%) in HSE06-D3(BJ), 0.28 eV (33%) in rev-vdW-DF2, 0.48 eV (56%) in RPBE. Of 5 differences over 0.3 eV between those cases, r²SCAN+rVV10 had the right sign in 3, and was off by 0.45 eV (55%) on average. One reference was measured in supercritical CO₂, and one is our slope through two measured rates. No barrier of a metal precursor, or on a nitride, was checked. As a rough test of energies, one molecule's ligand exchanges in r²SCAN+rVV10 released this share of a whole cycle's measured heat, which includes the film's condensation: 72% for Al₂O₃.", "In 97 random steps of this kind, searched with one potential, a second search with twice the tries found a path more than 0.1 eV lower, or one with no barrier, in 16, where barriers averaged 0.9 eV. Three slower ones hadn't ended, and neither search can find a mechanism that wasn't among its routes.", "On our structures, mostly of non-metals, VASP's single points repeated 133 of r²SCAN+rVV10's barriers to 0.008 eV on average (1% of their mean size), and 159 reaction energies to 0.012 eV (1%). A finer k-mesh moved such values by under 0.01 eV on average (under 1%), and by 0.17 eV at most.", "Energies are electronic ones, extrapolated to no smearing, with no zero-point, thermal or entropy terms and no spin–orbit coupling. They hold for this slab and coverage, and the slab's size wasn't varied for this case."], "reacting_bonds": {"site_and_mechanism": "at an NH₂ bonded to one Si, with that group's own hydrogen", "bonds_to_form": ["H137–H161", "Si160–N134"], "bonds_to_break": ["N134–H137", "Si160–H161"]}, "outcome": "One saddle was found on the path.", "values": [{"quantity": "barrier", "definition": "The energy of the saddle less that of the adsorbed complex. The path itself starts 0.12 eV above the latter, and no barrier between those two was calculated. In RPBE, another of the path's saddles or minima gives a larger value, which is the one given.", "eV": {"r²SCAN+rVV10": 2.04, "CCSD(T) on a cluster": 2.25, "HSE06-D3(BJ)": 1.97, "rev-vdW-DF2": 2.04, "RPBE": 2.58, "ωB97M-V": 2.21}, "agreement": "The slab's 4 methods with dispersion span 0.24 eV, or 12% of r²SCAN+rVV10's value.", "zero_point_term_to_add_eV": {"r²SCAN+rVV10": -0.1}}, {"quantity": "saddle's energy from the gas", "definition": "The energy of the saddle less that of the reactants apart. It's negative where the saddle lies below the gas's level.", "eV": {"r²SCAN+rVV10": 1.33, "CCSD(T) on a cluster": 1.49, "HSE06-D3(BJ)": 1.26, "rev-vdW-DF2": 1.46, "RPBE": 3.06, "ωB97M-V": 1.46}, "agreement": "The slab's 4 methods with dispersion agree on the sign, and span 0.20 eV, or 15% of r²SCAN+rVV10's value. RPBE, without dispersion, has the same sign as r²SCAN+rVV10."}, {"quantity": "reverse barrier", "definition": "The energy of the saddle less that of the path's end.", "eV": null, "withheld_because": ["The path's end lies far above the products apart, with the same bonds, so it's a strained form, and not the product at rest."]}, {"quantity": "largest rise", "definition": "Each method's own largest rise from one state to a later one, between the reactants and the products, among the states that it calculated. In r²SCAN+rVV10 it's from the adsorbed complex to the saddle.", "eV": {"r²SCAN+rVV10": 2.04, "CCSD(T) on a cluster": 2.25, "HSE06-D3(BJ)": 1.97, "rev-vdW-DF2": 2.04, "RPBE": 3.06, "ωB97M-V": 2.21}, "agreement": "The slab's 4 methods with dispersion span 0.24 eV, or 12% of r²SCAN+rVV10's value.", "zero_point_term_to_add_eV": {"r²SCAN+rVV10": -0.1}}, {"quantity": "adsorption energy", "definition": "The energy of the adsorbed complex less that of the reactants apart. It's negative where the gas binds, before it reacts. Places near the reacting sites were searched, and DFT also began from the lowest pose of a separate search over the whole face.", "eV": {"r²SCAN+rVV10": -0.71, "CCSD(T) on a cluster": -0.76, "HSE06-D3(BJ)": -0.71, "rev-vdW-DF2": -0.58, "RPBE": 0.62, "ωB97M-V": -0.75}, "agreement": "The slab's 4 methods with dispersion agree on the sign, and span 0.17 eV, or 24% of r²SCAN+rVV10's value. RPBE, without dispersion, has the opposite sign to r²SCAN+rVV10."}, {"quantity": "reaction energy", "definition": "The energy of the products apart less that of the reactants apart. It's negative where the step releases energy. The surface after was relaxed from this path's end, and may not be in its lowest form.", "eV": {"r²SCAN+rVV10": -0.71, "CCSD(T) on a cluster": -0.81, "HSE06-D3(BJ)": -0.75, "rev-vdW-DF2": -0.57, "RPBE": 0.89, "ωB97M-V": -0.78}, "agreement": "The slab's 4 methods with dispersion agree on the sign, and span 0.21 eV, or 30% of r²SCAN+rVV10's value. RPBE, without dispersion, has the opposite sign to r²SCAN+rVV10."}, {"quantity": "reaction energy before anything leaves", "definition": "The energy of the path's end less that of the reactants apart.", "eV": null, "withheld_because": ["The path's end lies far above the products apart, with the same bonds, so it's a strained form, and not the product at rest."]}, {"quantity": "desorption energy of what leaves", "definition": "The energy of the products apart less that of the path's end. It includes the surface's relaxation afterwards, and no barrier to it was searched for.", "eV": null, "withheld_because": ["The path's end lies far above the products apart, with the same bonds, so it's a strained form, and not the product at rest."]}], "rate_constants": {"about": "log₁₀ of rates in s⁻¹ over one saddle at one site, by harmonic transition-state theory. Each takes its method's energies, and r²SCAN+rVV10's quantum vibrations of the atoms that the zero-point terms cover, with those under 50 cm⁻¹ raised to that. The spread is that of the methods with dispersion. It isn't the whole error, since tunnelling, other paths, anharmonic motion and the other atoms' entropy are left out. None is given where a barrier is too low for the theory, or from a molecule that the method binds by under 3kT. They haven't been checked against measurements, and aren't rates of growth or etching.", "tables": [{"of": "From the adsorbed complex over the saddle. The molecule can desorb instead, so this doesn't rank gases by how readily they react. In RPBE another saddle or minimum gives a larger rise, so there the step is probably slower.", "rates": [{"celsius": 100, "log10_per_second": {"r²SCAN+rVV10": -13.7, "CCSD(T) on a cluster": -16.6, "HSE06-D3(BJ)": -12.8, "rev-vdW-DF2": -13.7, "RPBE": null, "ωB97M-V": -16.1}, "spread_in_decades": 3.8}, {"celsius": 200, "log10_per_second": {"r²SCAN+rVV10": -8.2, "CCSD(T) on a cluster": -10.5, "HSE06-D3(BJ)": -7.5, "rev-vdW-DF2": -8.2, "RPBE": null, "ωB97M-V": -10.1}, "spread_in_decades": 3.0}, {"celsius": 300, "log10_per_second": {"r²SCAN+rVV10": -4.6, "CCSD(T) on a cluster": -6.5, "HSE06-D3(BJ)": -4.0, "rev-vdW-DF2": -4.6, "RPBE": null, "ωB97M-V": -6.2}, "spread_in_decades": 2.5}, {"celsius": 400, "log10_per_second": {"r²SCAN+rVV10": -2.1, "CCSD(T) on a cluster": -3.7, "HSE06-D3(BJ)": -1.6, "rev-vdW-DF2": -2.1, "RPBE": null, "ωB97M-V": -3.4}, "spread_in_decades": 2.1}]}]}, "notes": ["A separate search over sites and conformers found no product of this equation alone that lies more than 0.05 eV below this path's."], "states": {"about": "All of these are r²SCAN+rVV10's, unless a key names another method. An atom's number is its place in the cell, and a bonded neighbour is any atom within about 1.3 times the sum of the covalent radii, which at a saddle can be a mere contact. Energies count from the surface before the step, with any arriving gas far away. An imaginary wavenumber is from DFT's curvature along a direction that the optimiser's model gave, so its size is a lower limit. Stiff vibrations are the harmonic ones above 1300 cm⁻¹, of the atoms around the reacting bonds alone. A slab's gap and edges are those of the whole thin slab at its k-points, surface states and underside included, so they aren't the material's own. Where a molecule has no bound empty level, its LUMO is a state of its box. The dipole is the whole cell's, and is positive where its positive end is on top.", "in_order": [{"state": "the surface before the step", "is": "a minimum", "lengths_Å": {"N134–H137": 1.01}, "stiff_vibrations_per_cm": [1536, 3524, 3625], "bonded_neighbours_Å": {"N134": "H140 1.01, H137 1.01, Si86 1.73", "H137": "N134 1.01"}, "bader_charges_e": {"N134": -1.57, "H137": 0.36}, "gap_eV": {"r²SCAN+rVV10": 3.73, "HSE06-D3(BJ)": 4.21}, "band_edges_from_the_vacuum_eV": {"r²SCAN+rVV10": {"highest_filled": -4.25, "lowest_empty": -0.52}, "HSE06-D3(BJ)": {"highest_filled": -4.84, "lowest_empty": -0.63}}, "dipole_e_Å": 0.76}, {"state": "the arriving gas", "is": "a molecule of SiC₆H₁₉N₃", "lengths_Å": {"Si160–H161": 1.49}, "stiff_vibrations_per_cm": [2167], "bonded_neighbours_Å": {"Si160": "H161 1.49, N163 1.71, N181 1.72, N172 1.72", "H161": "Si160 1.49"}, "bader_charges_e": {"Si160": 3.12, "H161": -0.72}, "homo_lumo_gap_eV": {"r²SCAN+rVV10": 4.7, "HSE06-D3(BJ)": 5.08}}, {"state": "the adsorbed complex", "is": "a minimum off the path, the lowest that was found with the gas whole, which may lie at another site", "energy_eV": -0.71, "lengths_Å": {"Si160–H161": 1.5, "N163–H136": 2.24, "N172–H146": 2.26}, "stiff_vibrations_per_cm": [1530, 2091, 3513, 3617], "bonded_neighbours_Å": {"H136": "N133 1.01", "H146": "N142 1.01", "Si160": "H161 1.50, N181 1.72, N172 1.72, N163 1.72", "H161": "Si160 1.50", "N163": "C164 1.45, C162 1.45, Si160 1.72", "N172": "C173 1.45, C171 1.45, Si160 1.72"}, "bader_charges_e": {"H136": 0.4, "H146": 0.4, "Si160": 3.11, "H161": -0.73, "N163": -1.53, "N172": -1.53, "sum over the atoms from the gas": 0.01}, "gap_eV": {"r²SCAN+rVV10": 3.51, "HSE06-D3(BJ)": 3.96}, "dipole_e_Å": 0.82}, {"state": "the path's start", "is": "a minimum", "energy_eV": -0.58, "lengths_Å": {"H137–H161": 2.42, "Si160–N134": 3.81, "N134–H137": 1.01, "Si160–H161": 1.48}, "stiff_vibrations_per_cm": [1532, 2239, 3532, 3632], "bonded_neighbours_Å": {"N134": "H140 1.01, H137 1.01, Si86 1.73", "H137": "N134 1.01", "Si160": "H161 1.48, N181 1.71, N172 1.71, N163 1.72", "H161": "Si160 1.48"}, "bader_charges_e": {"N134": -1.58, "H137": 0.38, "Si160": 3.13, "H161": -0.72, "sum over the atoms from the gas": 0.0}, "gap_eV": {"r²SCAN+rVV10": 3.52, "HSE06-D3(BJ)": 3.97}, "dipole_e_Å": 0.88}, {"state": "the saddle", "is": "a saddle", "energy_eV": 1.33, "lengths_Å": {"H137–H161": 1.06, "Si160–N134": 1.88, "N134–H137": 1.26, "Si160–H161": 1.81}, "angles_deg": {"N134–H137–H161": 146, "Si160–H161–H137": 73, "H137–N134–Si160": 67, "H161–Si160–N134": 74}, "imaginary_wavenumber_per_cm": 1153, "stiff_vibrations_per_cm": [1466, 1717, 1858, 3275], "bonded_neighbours_Å": {"N134": "H140 1.03, H137 1.26, Si86 1.77, Si160 1.88", "H137": "N134 1.26, Si160 1.80", "Si160": "N163 1.75, N181 1.75, N172 1.75, N134 1.88, H137 1.80, H161 1.81", "H161": "Si160 1.81"}, "bader_charges_e": {"N134": -1.85, "H137": 0.35, "Si160": 3.18, "H161": -0.52}, "gap_eV": {"r²SCAN+rVV10": 3.8, "HSE06-D3(BJ)": 4.35}, "dipole_e_Å": 0.46}, {"state": "the path's end", "is": "a minimum", "energy_eV": -0.17, "lengths_Å": {"H137–H161": 0.74, "Si160–N134": 1.73, "N134–H137": 2.68, "Si160–H161": 3.34}, "stiff_vibrations_per_cm": [3311, 4360], "bonded_neighbours_Å": {"N134": "H140 1.03, Si160 1.73, Si86 1.75", "H137": "H161 0.74", "Si160": "N163 1.73, N134 1.73, N181 1.74, N172 1.74", "H161": "H137 0.74"}, "bader_charges_e": {"N134": -2.03, "H137": -0.02, "Si160": 3.21, "H161": 0.0}, "gap_eV": {"r²SCAN+rVV10": 3.72, "HSE06-D3(BJ)": 4.2}, "dipole_e_Å": 0.66}, {"state": "the surface after the step", "is": "a minimum", "lengths_Å": {"Si160–N134": 1.72}, "stiff_vibrations_per_cm": [3300], "bonded_neighbours_Å": {"N134": "H140 1.03, Si160 1.72, Si86 1.74", "Si160": "N134 1.72, N181 1.73, N163 1.73, N172 1.73"}, "bader_charges_e": {"N134": -2.03, "Si160": 3.21}, "gap_eV": {"r²SCAN+rVV10": 3.7, "HSE06-D3(BJ)": 4.17}, "band_edges_from_the_vacuum_eV": {"r²SCAN+rVV10": {"highest_filled": -4.33, "lowest_empty": -0.63}, "HSE06-D3(BJ)": {"highest_filled": -4.91, "lowest_empty": -0.74}}, "dipole_e_Å": 0.7}, {"state": "the leaving gas", "is": "a molecule of H₂", "lengths_Å": {"H137–H161": 0.74}, "stiff_vibrations_per_cm": [4427], "bonded_neighbours_Å": {"H137": "H161 0.74", "H161": "H137 0.74"}, "bader_charges_e": {"H137": 0.0, "H161": 0.0}, "homo_lumo_gap_eV": {"r²SCAN+rVV10": 10.91, "HSE06-D3(BJ)": 11.49}}]}, "structures": {"about": "Positions in Å of the reacting groups and the atoms that hold them, with the vacuum along +z. The slab is periodic in its plane, so two bonded atoms may be printed a cell apart. The minima and saddles are r²SCAN+rVV10's.", "the path's start": "Si86 1.54 9.80 13.03; N134 2.08 8.94 14.42; H137 2.11 9.45 15.29; H140 1.75 8.00 14.54; Si160 4.46 9.86 17.25; H161 4.37 10.16 15.80; C162 1.92 10.82 17.56; N163 2.86 9.76 17.85; C164 2.38 8.82 18.84; H165 0.95 10.42 17.24; H166 2.30 11.46 16.76; H167 1.73 11.47 18.43; H168 3.14 8.06 19.01; H169 1.47 8.32 18.49; H170 2.15 9.30 19.80; C171 5.16 11.64 19.29; N172 5.31 11.19 17.92; C173 6.46 11.75 17.24; H174 4.27 11.19 19.73; H175 5.06 12.73 19.33; H176 6.03 11.37 19.91; H177 6.40 12.85 17.22; H178 6.49 11.40 16.20; H179 7.41 11.47 17.71; C180 4.85 7.19 16.77; N181 5.26 8.37 17.50; C182 6.47 8.19 18.27; H183 4.53 6.38 17.45; H184 5.67 6.81 16.15; H185 4.02 7.42 16.10; H186 7.31 7.87 17.64; H187 6.75 9.12 18.76; H188 6.34 7.42 19.05", "the saddle": "Si86 1.53 9.81 13.05; N134 2.01 8.89 14.49; H137 3.26 8.92 14.65; H140 1.78 7.91 14.28; Si160 2.52 9.04 16.29; H161 4.06 9.08 15.33; C162 -0.23 8.37 16.60; N163 0.97 9.00 17.08; C164 0.91 9.20 18.51; H165 -0.45 7.43 17.13; H166 -0.13 8.14 15.54; H167 -1.10 9.02 16.73; H168 1.87 9.55 18.90; H169 0.66 8.26 19.04; H170 0.14 9.93 18.79; C171 2.21 11.67 17.29; N172 3.08 10.61 16.83; C173 4.43 10.78 17.35; H174 1.18 11.45 17.01; H175 2.50 12.64 16.84; H176 2.24 11.80 18.38; H177 4.81 11.79 17.13; H178 5.11 10.06 16.89; H179 4.47 10.65 18.44; C180 2.52 6.59 17.66; N181 3.25 7.57 16.89; C182 4.67 7.28 16.95; H183 2.78 6.61 18.73; H184 2.75 5.57 17.30; H185 1.45 6.73 17.57; H186 4.86 6.22 16.73; H187 5.23 7.87 16.22; H188 5.08 7.47 17.96", "the path's end": "Si86 1.53 9.81 13.10; N134 1.98 8.94 14.55; H137 4.22 7.48 14.61; H140 1.89 7.95 14.32; Si160 2.29 9.14 16.24; H161 4.86 7.85 14.55; C162 -0.39 8.40 16.73; N163 0.81 9.10 17.13; C164 0.89 9.25 18.57; H165 -0.56 7.49 17.33; H166 -0.32 8.10 15.69; H167 -1.28 9.03 16.86; H168 1.84 9.69 18.86; H169 0.80 8.28 19.08; H170 0.08 9.89 18.95; C171 2.16 11.75 17.13; N172 3.01 10.67 16.66; C173 4.37 10.81 17.17; H174 1.12 11.53 16.93; H175 2.43 12.70 16.65; H176 2.25 11.90 18.22; H177 4.62 11.87 17.23; H178 5.10 10.35 16.51; H179 4.49 10.39 18.18; C180 2.49 6.61 17.27; N181 3.20 7.82 16.90; C182 4.62 7.63 17.15; H183 2.66 6.35 18.33; H184 2.82 5.75 16.66; H185 1.42 6.72 17.13; H186 4.98 6.70 16.68; H187 5.22 8.44 16.74; H188 4.82 7.56 18.23"}, "run_times": ["search for the step's paths with the learned potential PET-MAD and D3(BJ) (188 atoms): 9,570 s on 16 vCPUs (AMD EPYC).", "first guesses at the step's saddles with the learned potential PET-MAD and D3(BJ) (188 atoms): 1,036 s on 16 vCPUs (AMD EPYC).", "searches for saddles and their ends with a learned potential, and not DFT, 3 runs (188 atoms): 46 to 658 s each on one shared H100.", "turning groups about their bonds, with no energies: 5 s on 4 vCPUs (Intel Xeon).", "relaxations with a learned potential, and not DFT, 2 runs (186 to 188 atoms): 32 to 91 s each on one shared H100.", "checks of the proposed structures with the learned potential PET-MAD and D3(BJ), 2 runs (188 atoms): 79 to 3,080 s each on 8 vCPUs (AMD EPYC).", "r²SCAN+rVV10 relaxation in our DFT code, with the learned potential PET-MAD choosing the steps, 11 runs (159 to 188 atoms): 34 to 193 s each on 16 vCPUs (AMD EPYC, AMD EPYC 9755, Intel Xeon).", "r²SCAN+rVV10 single point in our DFT code, with a search for lower electronic states, 14 runs (159 to 188 atoms): 48 to 157 s each on 16 vCPUs (AMD EPYC, AMD EPYC 9755, Intel Xeon).", "r²SCAN+rVV10 relaxation of a molecule in our DFT code, with the learned potential PET-MAD choosing the steps, 2 runs (2 to 29 atoms): 16 to 38 s each on 8 vCPUs (AMD EPYC).", "r²SCAN+rVV10 single point of a molecule in our DFT code, with a search for lower electronic states, 2 runs (2 to 29 atoms): 30 to 42 s each on 8 vCPUs (AMD EPYC).", "r²SCAN+rVV10 search for saddles and their ends in our DFT code, with the learned potential PET-MAD choosing the steps (188 atoms): 1,943 s on 16 vCPUs (AMD EPYC).", "search for the lowest product with the learned potential PET-MAD and D3(BJ) (188 atoms): 1,102 s on 16 vCPUs (AMD EPYC).", "rev-vdW-DF2 single point of a molecule in our DFT code, with a search for lower electronic states, 2 runs (2 to 29 atoms): 10 to 35 s each on 8 vCPUs (AMD EPYC).", "RPBE single point of a molecule in our DFT code, with a search for lower electronic states, 2 runs (2 to 29 atoms): 6 to 21 s each on 8 vCPUs (AMD EPYC).", "HSE06-D3(BJ) single point of a molecule in our DFT code, with a search for lower electronic states (29 atoms): 10 s on one H200.", "ωB97M-V single point of a molecule in our DFT code, with a search for lower electronic states (29 atoms): 14 s on one H200.", "HSE06-D3(BJ) single point of a molecule in our DFT code, with a search for lower electronic states (2 atoms): 10 s on 8 vCPUs (AMD EPYC).", "ωB97M-V single point of a molecule in our DFT code, with a search for lower electronic states (2 atoms): 30 s on 8 vCPUs (AMD EPYC).", "rev-vdW-DF2 single point in our DFT code, with a search for lower electronic states (159 atoms): 31 s on 16 vCPUs (AMD EPYC).", "RPBE single point in our DFT code, with a search for lower electronic states (159 atoms): 21 s on 16 vCPUs (AMD EPYC).", "HSE06-D3(BJ) single point in our DFT code, with a search for lower electronic states (159 atoms): 18 s on one H200.", "ωB97M-V single point in our DFT code, with a search for lower electronic states (159 atoms): 23 s on one H200.", "rev-vdW-DF2 single points on 5 structures in our DFT code, with a search for lower electronic states (188 atoms): 511 s on 16 vCPUs (AMD EPYC 9755).", "RPBE single points on 5 structures in our DFT code, with a search for lower electronic states (188 atoms): 339 s on 16 vCPUs (AMD EPYC 9755).", "HSE06-D3(BJ) single points on 5 structures in our DFT code, with a search for lower electronic states (188 atoms): 2,032 s on 16 vCPUs (AMD EPYC 9755).", "ωB97M-V single points on 5 structures in our DFT code, with a search for lower electronic states (188 atoms): 6,151 s on 16 vCPUs (AMD EPYC 9755).", "r²SCAN+rVV10 force constants by finite differences in our DFT code, 6 runs (159 to 188 atoms): 237 to 1,424 s each on 16 vCPUs (AMD EPYC, AMD EPYC 9755, Intel Xeon).", "r²SCAN+rVV10 force constants by finite differences in our DFT code, 2 runs (2 to 29 atoms): 24 to 293 s each on 8 vCPUs (AMD EPYC).", "search for paths from the adsorbed complex with the learned potential PET-MAD and D3(BJ) (188 atoms): 6,728 s on 8 vCPUs (AMD EPYC 9755).", "single points of a molecule or a capped cluster in HSE06-D3(BJ), ωB97M-V, r²SCAN+rVV10, in a triple-zeta basis, in our DFT code, 8 runs (2 to 36 atoms): 5 to 103 s each on 8 vCPUs (AMD EPYC, AMD EPYC 9755, Intel Xeon).", "CCSD(T) of a molecule or a capped cluster in a triple-zeta basis, with MP2 in a quadruple-zeta one, in our DFT code, 2 runs (2 to 7 atoms): 6 to 8 s each on 8 vCPUs (AMD EPYC, Intel Xeon).", "CCSD(T) of a molecule or a capped cluster in a triple-zeta basis, with MP2 in a quadruple-zeta one, in our DFT code, 6 runs (29 to 36 atoms): 166 to 788 s each on 32 vCPUs (AMD EPYC, AMD EPYC 9755, Intel Xeon)."]}